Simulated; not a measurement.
{"material": "amorphous Ge₅₉Ta₃₁Zr₅Te₅ oxide", "nominal_atomic_percent": {"Ge": 18.7, "O": 68.3, "Ta": 9.83, "Te": 1.58, "Zr": 1.58}, "how_its_cells_were_made": "The learned potential PET-MAD-S 1.6 cooled 6 melts of about 102 atoms (starting temperature 3800 to 4300 K) at 83 to 95 K/ps, with its pressure corrected to DFT's, to 45% of their starting temperature, and then to 300 K in a few ps. VASP, in r²SCAN+rVV10 without spin, then relaxed each glass's atoms and volume at 0 K. Springs kept the hot anions from pairing. So fast a quench leaves more disorder than a real glass has, and the composition may really crystallise or unmix.", "cell": "Number 6 of 6. One cell's values scatter about the glass's.", "atoms_in_the_cell": {"Ge": 19, "O": 69, "Ta": 10, "Te": 1, "Zr": 2}, "structure": {"method": "A learned potential's quench, last relaxed in r²SCAN+rVV10 by our DFT code.", "cubic_cell_side_angstrom": 11.233, "positions_angstrom": {"Ge": [[9.88, 10.7, 9.95], [9.06, 2.39, 3.17], [9.81, 7.1, 2.71], [9.77, 8.49, 7.62], [0.29, 0.35, 2.75], [7.13, 1.63, 5.41], [8.55, 2.75, 7.89], [2.87, 0.07, 4.88], [2.79, 2.75, 3.57], [5.6, 3.19, 0.17], [8.34, 9.93, 5.37], [1.55, 5.02, 7.11], [0.21, 4.09, 4.39], [7.27, 0.85, 10.25], [1.57, 2.7, 0.83], [9.89, 4.39, 1.07], [0.33, 8.92, 0.89], [5.89, 4.67, 8.72], [3.89, 8.87, 3.49]], "O": [[4.36, 2.18, 8.43], [3.55, 6.35, 8.98], [1.87, 0.53, 8.6], [4.13, 10.06, 4.74], [7.36, 9.73, 3.94], [2.03, 3.36, 7.54], [4.45, 8.22, 10.85], [8.03, 2.86, 6.22], [6.34, 5.09, 4.26], [0.24, 4.8, 5.97], [10.77, 9.37, 10.68], [11.22, 9.9, 2.28], [9.56, 7.15, 8.69], [6.45, 9.68, 1.2], [9.38, 5.45, 2.37], [2.19, 5.98, 0.16], [7.47, 1.91, 3.71], [0.95, 5.25, 3.33], [0.03, 8.33, 6.75], [9.77, 3.61, 4.22], [3.18, 10.84, 10.96], [10.3, 2.09, 7.61], [5.72, 7.11, 5.81], [7.58, 0.09, 6.1], [9.03, 2.94, 1.52], [2.81, 6.03, 6.42], [2.31, 8.09, 3.6], [10.73, 7.48, 4.11], [7.08, 3.46, 8.72], [2.8, 3.36, 1.92], [8.0, 7.16, 4.0], [0.78, 5.89, 8.43], [3.94, 9.84, 2.02], [8.43, 10.93, 10.9], [11.22, 3.7, 9.51], [4.78, 4.5, 7.28], [10.83, 0.93, 10.0], [1.91, 8.68, 9.22], [8.87, 8.35, 1.92], [8.35, 8.53, 6.5], [1.07, 2.59, 4.02], [5.73, 3.98, 1.73], [10.02, 10.13, 5.01], [9.7, 10.09, 8.33], [1.98, 10.04, 6.15], [11.16, 7.26, 1.46], [4.31, 2.05, 0.04], [7.07, 2.28, 0.01], [9.24, 4.47, 7.92], [1.99, 2.29, 10.39], [2.91, 1.23, 6.18], [3.47, 3.67, 4.89], [5.69, 0.03, 10.36], [5.47, 1.97, 5.81], [3.79, 5.96, 2.42], [3.85, 8.48, 7.35], [6.69, 6.73, 1.59], [1.25, 10.98, 4.11], [5.32, 7.85, 3.32], [4.11, 10.79, 8.49], [1.07, 1.12, 1.42], [9.96, 0.9, 3.2], [6.09, 6.36, 8.29], [2.0, 8.43, 0.73], [9.47, 5.22, 10.84], [0.35, 3.94, 1.01], [3.43, 1.14, 3.54], [5.25, 4.55, 10.35], [8.14, 1.21, 8.76]], "Ta": [[4.71, 9.94, 0.33], [3.97, 2.76, 6.6], [7.08, 8.53, 2.5], [10.26, 5.39, 9.11], [4.41, 6.73, 7.24], [2.81, 7.37, 10.33], [5.6, 5.64, 2.58], [3.58, 1.08, 9.76], [0.51, 2.08, 8.77], [2.61, 9.91, 7.94]], "Te": [[7.34, 6.21, 5.46]], "Zr": [[1.89, 6.49, 2.15], [0.42, 9.04, 4.92]]}}, "density": {"method": "The volume that VASP's r²SCAN+rVV10 gave after the learned potential's quench.", "known_error": "It was 4% from the measured density (root mean square) in 45 oxide glasses and dense films.", "g_per_cm3": 5.39}, "thermal_conductivity": {"method": "Calculated by the harmonic theory of Allen and Feldman, in r²SCAN+rVV10 without spin, by our plane-wave PAW DFT code. That relaxed the cell's atoms again at its volume, to 0.003 eV/Å, and found its force constants by perturbation theory, at 500 eV and Γ. They were interpolated to 4×4×4 wavevectors, with the long-ranged forces of the Born charges. A mode's diffusivity sums its couplings to the others by the heat flux, and we gave that sum's delta function a Gaussian's standard deviation of 1.1 meV, which is four spacings of the lower half of the modes. The modes have Bose–Einstein statistics, and the structure is frozen at every temperature. Anharmonicity, the long free paths of sound waves, any electrons' heat and a film's interfaces are left out.", "known_error": "It usually reads low, and it failed its check on films. For about 55 bulk oxide glasses at room temperature, it gave a median 0.8 of the measured value, and 0.65 to 1.1 for eight in ten. About a quarter of those were measured as diffusivities, which we multiplied by our own heat capacities. For 19 oxide and nitride films the median was 0.8 too, but that range was 0.5 to 1.6, and it predicted the changes between one laboratory's films no better than assuming none. In–Zn and In–Ga–Zn oxides read 0.45 to 0.75, and no oxide of Hf or Zr could be checked. Other temperatures are nearly unchecked, and the cold values can be much lower still, as Si₃N₄'s was at 100 K.", "at_300_k_w_per_m_k": 0.589, "along_x_y_and_z_at_300_k_w_per_m_k": [0.552, 0.61, 0.605], "by_temperature_w_per_m_k": {"100 K": 0.342, "150 K": 0.441, "200 K": 0.506, "250 K": 0.554, "300 K": 0.589, "400 K": 0.637, "500 K": 0.666, "600 K": 0.684}}, "dielectric_response": {"method": "Perturbation theory in r²SCAN+rVV10 by our DFT code, on a shifted 2×2×2 mesh, with the ions' part from the harmonic modes at Γ. One soft mode can dominate that part in a cell.", "known_error": "These weren't themselves checked against measurements. In 356 oxide cells both constants were a median 2% above those of a method in VASP, whose static constant erred by about 25% against measured oxides. That one was 1.6 to 1.8 times too high for five of nine films with much La or Zr, and only 0.4 to 0.6 of the four highest measured constants, those of Nb₂O₅, SrTa₂O₆, LaLuO₃ and a bismuth borate.", "electronic_dielectric_constant": 3.46, "static_dielectric_constant": 11.6, "mean_born_charges_e": {"Ge": 3.64, "O": -2.03, "Ta": 5.69, "Te": 3.73, "Zr": 5.06}}, "run_times": ["r²SCAN+rVV10 relaxation, perturbation theory with a field and Allen–Feldman sums in our DFT code (101 atoms): 611 s on 16 vCPUs (AMD EPYC)."]}